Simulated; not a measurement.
{"formula": "FrWCl6", "space_group": "C2/c", "property": "band gap", "method": {"name": "HSE06, without phonons or spin–orbit coupling", "program": "dft", "known_error": "In our one test on a magnet of a 4d or 5d metal HSE06's gap was about 2 eV wider than the measured one, and in 44 magnetic insulators of 3d metals it missed by 0.7 eV on average."}, "notes": ["HSE06's band edges were sought on its k-mesh, at points where the ground state's bands lie at or near their edges, and where its own levels pointed to a narrower gap. So a place that symmetry doesn't fix is usually taken from those bands, and is only rough.", "Spin–orbit coupling, which is left out, may change this gap.", "An atomic sphere holds only a third to three quarters of a 4d or 5d ion's spin.", "Coordinates of k are in the reciprocal axes of the conventional cell.", "The remaining notes are on the crystal's structure and ground state.", "Nearly all the compounds of Fr from which the hull is built are copies of like elements' compounds, so a missing competing phase is likelier than usual.", "The magnetic orders were compared without spin–orbit coupling, which is strong on W, and can change which is lowest.", "r²SCAN+U+rVV10 can choose the wrong magnetic order, or give one to a crystal that really has none.", "A U can give moments to a compound with one d electron that really has none, as it does the metal SrVO₃, and VO₂, whose ions really pair."], "caution": "The crystal's structure or ground state is in some doubt; see the notes after the results.", "values": {"band_gap_eV": 1.3, "gap_type": "indirect", "valence_top_at": "near k = (0.49, 0.23, −0.49)", "conduction_bottom_at": "Γ", "least_direct_gap_eV": 1.33, "least_direct_gap_at": "near k = (0.33, 0.2, −0.36)", "band_gap_with_spin_orbit_eV": null, "sizes_of_the_largest_moments_within_atomic_spheres_μB": {"W": 0.6}}, "structure": {"cell": {"a": 12.092, "b": 6.276, "c": 12.36, "beta": 101.82}, "sites": [["Fr", "4e", 0, 0.1101, 0.25], ["W", "4c", 0.25, 0.25, 0], ["Cl", "8f", 0.081, 0.3905, 0.8997], ["Cl", "8f", 0.1553, 0.0558, 0.5399], ["Cl", "8f", 0.2147, 0.4156, 0.1605]], "relaxed_in": "r²SCAN+U+rVV10 (U = 3 eV on W)", "starting_structure": "a guess, made by putting other elements into another crystal's structure, with its cell estimated from like compounds, by learned potentials and a fit to DFT's volumes"}, "ground_state": {"method": "r²SCAN+U+rVV10", "program": "dft", "energy_above_hull_meV_per_atom": 0, "band_gap_eV": 1.32, "band_gap_with_spin_orbit_eV": 1.24, "magnetic_order": "antiferromagnetic"}, "notes_on_the_results": {"notes": ["HSE06 with spin–orbit coupling isn't set up here for magnets. The change that the coupling makes in r²SCAN+U+rVV10 would leave a gap of 1.23 eV, but what it does to this partly filled shell there needn't hold in HSE06.", "The remaining notes are on the crystal's structure and ground state.", "The gap in r²SCAN+U+rVV10 may be too narrow, but a U on Mo or W can also open a gap in a crystal that is really a metal."]}, "run_times": {"this_property": ["HSE06 single point with band energies, 2 runs (16 atoms, 15 k-points, spin-polarised): 40 s (bands at 7 k-points) and 52 s (bands at 11 k-points) on 32 vCPUs (Intel Xeon).", "PBEsol+U single point, 2 runs (16 atoms, 9 k-points, spin-polarised): 24 to 26 s each on 4 vCPUs (Intel Xeon).", "PBEsol+U search for the lowest filling of the orbitals (16 atoms, 9 k-points, spin-polarised, light settings): 80 s on 4 vCPUs (Intel Xeon).", "Together these used 58 vCPU-minutes."]}}